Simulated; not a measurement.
{"formula": "Y6P5Se", "space_group": "C2/m", "property": "Bader charges", "method": {"name": "r²SCAN, with Bader's analysis of the density", "program": "our DFT code", "known_error": "In our tests on over 100 crystals, our DFT code's and VASP's mean charges of an element differed by 0.01 e in the median, and by about 0.3 e at most, in perchlorates, where our DFT code's match a calculation with all the electrons."}, "notes": ["A Bader charge is not an oxidation state: in a salt it's usually smaller, and in an alloy it also counts how the atoms share the space.", "Our own script averages the atoms' charges, and gives any maximum of the density on a bond between two like atoms of a non-metal or metalloid to those atoms.", "Electrons between the atoms, as in an electride, count as an atom's unless the density has a maximum there."], "values": {"mean_charges_e": {"Y": 1.84, "P": -1.92, "Se": -1.46}, "mean_basin_volumes_Å3": {"Y": 15.1, "P": 31.0, "Se": 31.1}}, "structure": {"cell": {"a": 6.977, "b": 12.073, "c": 6.972, "beta": 109.53}, "sites": [["Y", "4i", 0.2425, 0, 0.7554], ["Y", "8j", 0.2436, 0.1713, 0.245], ["P", "2a", 0, 0, 0], ["P", "4g", 0, 0.3357, 0], ["P", "4h", 0, 0.1669, 0.5], ["Se", "2d", 0, 0.5, 0.5]], "relaxed_in": "r²SCAN", "starting_structure": "a calculated one from the Alexandria database"}, "ground_state": {"method": "r²SCAN", "program": "our DFT code", "energy_above_hull_meV_per_atom": 0, "magnetic_order": "none"}, "run_times": {"this_property": ["Our DFT code, r²SCAN single point with Bader charges (12 atoms, 288 k-points): 13 s on 16 vCPUs (AMD EPYC)."]}}